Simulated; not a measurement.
{"formula": "Zn2FeIrO6", "space_group": "P2_1/c", "property": "Bader charges", "method": {"name": "r²SCAN+U (U = 2.5 eV on Fe), with Bader's analysis of the density", "program": "our DFT code", "known_error": "In our tests on over 100 crystals, our DFT code's and VASP's mean charges of an element differed by 0.01 e in the median, and by about 0.3 e at most, in perchlorates, where our DFT code's match a calculation with all the electrons."}, "notes": ["Sites are numbered by element in the order of the structure's list, and are given only where an element's atoms differ by 0.05 e or more.", "A Bader charge is not an oxidation state: in a salt it's usually smaller, and in an alloy it also counts how the atoms share the space.", "Our own script averages the atoms' charges, and gives any maximum of the density on a bond between two like atoms of a non-metal or metalloid to those atoms.", "Electrons between the atoms, as in an electride, count as an atom's unless the density has a maximum there.", "The values leave out spin–orbit coupling.", "The remaining notes are on the crystal's structure and ground state.", "The ground state's two gaps alone don't show whether spin–orbit coupling has inverted the bands.", "The magnetic orders were compared without spin–orbit coupling, which is strong on Ir, and can change which is lowest.", "r²SCAN+U can choose the wrong magnetic order, or give one to a crystal that really has none."], "caution": "The crystal's structure or ground state is in some doubt; see the notes after the results.", "structure": {"cell": {"a": 5.152, "b": 5.153, "c": 9.162, "beta": 123.7}, "sites": [["Zn", "4e", 0.2536, 0.0331, 0.7454], ["Fe", "2a", 0, 0, 0], ["Ir", "2d", 0.5, 0, 0.5], ["O", "4e", 0.1091, 0.1768, 0.4347], ["O", "4e", 0.2678, 0.6819, 0.4327], ["O", "4e", 0.3737, 0.0866, 0.2551]], "relaxed_in": "r²SCAN+U (U = 2.5 eV on Fe)", "starting_structure": "a calculated one from the Alexandria database"}, "values": {"mean_charges_e": {"Zn": 1.37, "Fe": 1.94, "Ir": 2.04, "O": -1.12}, "charges_of_unlike_sites_e": {"O1": -1.13, "O2": -1.09, "O3": -1.15}, "mean_basin_volumes_Å3": {"Zn": 9.0, "Fe": 7.5, "Ir": 11.1, "O": 10.8}}, "ground_state": {"method": "r²SCAN+U", "program": "our DFT code", "energy_above_hull_meV_per_atom": 89, "magnetic_order": "ferrimagnetic"}, "notes_on_the_results": {"notes": ["The remaining notes are on the crystal's structure and ground state.", "The crystal comes out as a metal with its U, which suits insulators: a U favours moments, and an order of charges or orbitals that would open a gap can be missed."]}, "run_times": {"this_property": ["Our DFT code, r²SCAN+U single point with Bader charges (20 atoms, 480 k-points, spin-polarised): 85 s on 16 vCPUs (AMD EPYC)."]}}